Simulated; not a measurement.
{"formula": "W2C", "space_group": "Pbcn", "property": "dilute substitutional solute", "of": {"solute": "Rh"}, "method": {"name": "r²SCAN supercell, relaxed in a fixed cell and corrected for its strain", "program": "dft", "known_error": "In pure non-magnetic metals, plain r²SCAN missed 22 measured heats of solution by 0.13 eV on average and up to 0.5, 32 changes of volume by 0.6 Å³ and up to 3.8, with transition metals' the worst, and 18 bindings with a vacancy by 0.07 eV and up to 0.2, and all three heats at saturation were 0.3 to 0.7 eV too high; no compound was checked."}, "notes": ["One atom of Rh took the place of one of W or C in a supercell of 48 atoms that repeats every 9.3 Å, and the atoms were relaxed in the fixed cell. Each of two unlike sites was calculated.", "No site between the atoms was calculated. Each relaxation kept its starting symmetry, so a lower form with less would have been missed. Zero-point motion and the entropy of vibrations are left out.", "The values leave out spin–orbit coupling."], "structure": {"cell": {"a": 4.716, "b": 6.079, "c": 5.207}, "sites": [["W", "8d", 0.244, 0.1232, 0.0811], ["C", "4c", 0, 0.3788, 0.25]], "relaxed_in": "r²SCAN", "starting_structure": "a calculated one from the Materials Project"}, "values": {"replaces": "W", "heat_of_solution_from_its_element_eV": 0.75, "chemical_potential_of_the_replaced_atom_for_that_heat_from_its_element_eV": 0.0, "heat_of_solution_at_saturation_eV": 1.14, "change_of_volume_Å3_per_solute_atom": -0.4}, "ground_state": {"method": "r²SCAN", "program": "dft", "energy_above_hull_meV_per_atom": 110, "magnetic_order": "none"}, "notes_on_the_results": {"notes": ["Its heat of solution on W is 0.75 eV, counted from fcc Rh (space group Fm-3m). That is for the growth of the host that favours the solute most, with a chemical potential, counted from the element at 0 K, of 0.00 eV for W, in equilibrium with solid WC from the Materials Project. It would be 4.83 eV on C, in the growth that favours each. At saturation the heat on W is 1.14 eV, with chemical potentials, counted from the elements at 0 K, of −0.40 eV for Rh and 0.00 eV for W, in equilibrium with solid WC from the Materials Project and solid WRh₂ from Alexandria. That heat depends on how stable solid WRh₂ really is, for which only a predicted structure was used. The higher that is, the less dissolves. The host lies 110 meV per atom above its competing phases, which set the chemical potentials. Its own atoms' are on average that much higher, and one element's may be several times that, which would shift the heats.", "Relaxing moves the nearest atoms: 3 C by under 0.01 Å on average. By the cell's stress and the host's bulk modulus, each atom of Rh would shrink the crystal by 0.4 Å³, or 3% of a mean atom's volume. The Rh has next to no moment."]}, "run_times": {"this_property": ["Choice of a supercell: 2 s on 16 vCPUs (AMD EPYC).", "r²SCAN single point, 7 runs: from 10 s (12 atoms, 1,024 k-points) to 3.1 min (48 atoms, 256 k-points) on 16 vCPUs (AMD EPYC), summing to 7.8 min.", "r²SCAN relaxation in a fixed cell, 4 runs (48 atoms, 3×3×3 k-mesh): from 35 s (5 steps) to 79 s (7 steps) on 16 vCPUs (AMD EPYC), summing to 3.9 min.", "Together these used 3.1 vCPU-hours.", "Its runs, timed or not, include those on the perfect crystal, but not any shared ones behind its elements' energies and its competing phases."]}}